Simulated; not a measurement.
{"title": "Dissociative adsorption, on bare rutile TiO₂(110): TiCl₄ dissociates at its bond to Cl", "sort": "dissociative adsorption", "process": "Steps of this sort occur in chemical vapour and atomic layer deposition. These molecules and this surface are one of many combinations that were calculated for comparison, and need not be a working process.", "equation": "TiCl₄ → TiCl₃* + Cl*", "notation": "A star marks what is bound to the surface.", "surface": "bare rutile TiO₂(110)", "molecules": ["TiCl₄, titanium tetrachloride"], "series": [{"series": "on several surfaces: TiCl₄ dissociates at its bond to Cl", "what_changes": "the surface", "here": "bare rutile TiO₂(110)"}, {"series": "on bare rutile TiO₂(110): MCl₄ dissociates at its bond to Cl", "what_changes": "the central atom M", "here": "Ti"}, {"series": "on bare rutile TiO₂(110): TiL₄ dissociates at its bond to L", "what_changes": "the ligand L", "here": "Cl"}], "method": {"slab": "The slab was cut from the bulk crystal, with 3 trilayers, of which the lowest is held. Its back has split water, which stands in for the crystal below. The cell has r²SCAN+rVV10's own lattice constants. Binding on this face swings with the number of layers. On the bare slab, split water is bound about 0.1 eV (8%) more strongly than the mean for six and seven layers, and NH₃ within 2% of it. The slab's highest filled level lies in its lower half, about 0.3 eV inside the upper half's gap. For this record DFT relaxed all but the 54 held atoms of the slab's 126 (Ti₃₆H₁₂O₇₈), in a periodic cell of 10.97 by 10.97 Å at 72° (1.15 nm²) that is 30 Å high.", "dft": "Plane-wave PAW DFT in our DFT code, with a cutoff of 540 eV (around which the plane waves fade out), a 2×2 mesh of k-points shifted from Γ by 0.5 and 0.5 of a step, Gaussian smearing of 0.01 eV and a dipole correction. Each gas is one molecule in a box, at the same cutoff. Structures were converged on r²SCAN+rVV10's own forces, to 0.03 eV/Å unless a doubt says otherwise, by our optimiser, in which a learned potential only chooses the next point. Each energy is then a single point with a search for lower electronic states, magnetic ones included. The values in HSE06-D3(BJ), rev-vdW-DF2, RPBE and ωB97M-V are such single points on r²SCAN+rVV10's structures, and not those methods' own minima or saddles. RPBE has no dispersion term, so can put a state that dispersion binds, as it does a large adsorbed molecule, far too high.", "search": "Paths were searched with the potential PET-MAD (PET-MAD-S 1.6, learned from r²SCAN without spin), with D3(BJ) added. From 4 choices of reacting atoms it relaxed 160 poses with the bonds half made, tried to climb from 7 of them to saddles, and drove the bonds from 20 other starts, and found 15 paths, repeats included. The choices were of these sorts: with the molecule's Ti brought to an O atom bonded to two Ti, and its Cl to a Ti atom bonded to five O; with the molecule's Ti brought to an O atom bonded to three Ti, and its Cl to a Ti atom bonded to five O, across the bond between those. A second learned potential made 71 further searches for saddles and relaxed 200 poses of the adsorbed gas. One of the lowest paths was then tried in DFT. A lower path, or another reaction altogether, may exist. Any barrier between the gas and the path's start wasn't searched for in DFT.", "zero_point_terms": "They are harmonic, from the vibrations of 14 atoms at and around the reacting bonds, with all the others held. Each is for r²SCAN+rVV10's own states, and needn't suit a method whose value is between others."}, "known_errors": ["This sort of step missed our check against measurements. Against 2 measured activation energies of water's and methanol's sticking on Si(001), with zero-point terms added, r²SCAN+rVV10 was off by 0.45 eV on average (123% of their mean size), and too low in each. On the same structures the error was 0.27 eV (74%) in HSE06-D3(BJ), 0.33 eV (92%) in rev-vdW-DF2, 0.15 eV (40%) in RPBE. An apparent activation energy of sticking is only a rough measure of the saddle's energy from the gas. No precursor was checked.", "In 97 random steps of this kind, searched with one potential, a second search with twice the tries found a path more than 0.1 eV lower, or one with no barrier, in 16, where barriers averaged 0.9 eV. Three slower ones hadn't ended, and neither search can find a mechanism that wasn't among its routes.", "On our structures, mostly of non-metals, VASP's single points repeated 133 of r²SCAN+rVV10's barriers to 0.008 eV on average (1% of their mean size), and 159 reaction energies to 0.012 eV (1%). A finer k-mesh moved such values by under 0.01 eV on average (under 1%), and by 0.17 eV at most.", "Energies are electronic ones, extrapolated to no smearing, with no zero-point, thermal or entropy terms and no spin–orbit coupling. They hold for this slab and coverage, and the slab's size wasn't varied for this case."], "reacting_bonds": {"site_and_mechanism": "with the molecule's Ti brought to an O atom bonded to two Ti, and its Cl to a Ti atom bonded to five O", "bonds_to_form": ["Ti127–O121", "Cl128–Ti100"], "bonds_to_break": ["Ti127–Cl128"]}, "outcome": "No barrier was found along this path. DFT followed it downhill to the reacted state. It starts 0.31 eV below the reactants apart, with the gas's nearest atom 3.6 Å from one of the surface's. The gas can also stay whole, as the adsorbed complex, and the barrier from that is unknown.", "values": [{"quantity": "barrier from the path's start to its end", "definition": "No saddle was found, in r²SCAN+rVV10. The other methods didn't test that.", "eV": {"r²SCAN+rVV10": 0.0}}, {"quantity": "adsorption energy", "definition": "The energy of the adsorbed complex less that of the reactants apart. It's negative where the gas binds, before it reacts. Only places near the reacting sites were searched.", "eV": {"r²SCAN+rVV10": -0.77, "HSE06-D3(BJ)": -1.02, "rev-vdW-DF2": -0.61, "RPBE": 0.4, "ωB97M-V": -0.83}, "agreement": "The slab's 4 methods with dispersion agree on the sign, and span 0.41 eV, or 53% of r²SCAN+rVV10's value. RPBE, without dispersion, has the opposite sign to r²SCAN+rVV10.", "zero_point_term_to_add_eV": {"r²SCAN+rVV10": 0.02}}, {"quantity": "reaction energy", "definition": "The energy of the path's end less that of the reactants apart. It's negative where the step releases energy. The product is the minimum in which this path ends, and may not be the lowest.", "eV": {"r²SCAN+rVV10": -1.85, "HSE06-D3(BJ)": -2.21, "rev-vdW-DF2": -1.56, "RPBE": -0.27, "ωB97M-V": -1.99}, "agreement": "The slab's 4 methods with dispersion agree on the sign, and span 0.65 eV, or 35% of r²SCAN+rVV10's value. RPBE, without dispersion, has the same sign as r²SCAN+rVV10.", "zero_point_term_to_add_eV": {"r²SCAN+rVV10": 0.01}}, {"quantity": "reaction energy to the lowest product found", "definition": "The same equation's energy, to the lowest product of a separate search over sites and conformers, which a learned potential proposed and DFT relaxed. No path to that product was calculated. This case's series take this value. Its route or site, before it relaxed: with the molecule's Ti brought to an O atom bonded to two Ti, and its Cl to a Ti atom bonded to five O. In it Ti100 is bonded to O111, O120, O112, O115, Cl129 and O88; O121 is bonded to Ti127, Ti108 and Ti103; Ti127 is bonded to O122, O121, Cl128, O109, Cl131 and Cl130; Cl129 is bonded to Ti100.", "eV": {"r²SCAN+rVV10": -2.67, "HSE06-D3(BJ)": -3.05, "rev-vdW-DF2": -2.23, "RPBE": -0.32, "ωB97M-V": -2.78}, "agreement": "The slab's 4 methods with dispersion agree on the sign, and span 0.82 eV, or 31% of r²SCAN+rVV10's value. RPBE, without dispersion, has the same sign as r²SCAN+rVV10."}], "states": {"about": "All of these are r²SCAN+rVV10's, unless a key names another method. An atom's number is its place in the cell, and a bonded neighbour is any atom within about 1.3 times the sum of the covalent radii, which at a saddle can be a mere contact. Energies count from the surface before the step, with any arriving gas far away. A slab's gap and edges are those of the whole thin slab at its k-points, surface states and underside included, so they aren't the material's own. Those points omit Γ, so they can overstate even the slab's gap, and serve only to compare states. Where a molecule has no bound empty level, its LUMO is a state of its box. The dipole is the whole cell's, and is positive where its positive end is on top.", "in_order": [{"state": "the surface before the step", "is": "a minimum", "bonded_neighbours_Å": {"Ti100": "O88 1.80, O112 1.94, O115 1.94, O111 1.94, O120 1.94", "O121": "Ti108 1.82, Ti103 1.82"}, "bader_charges_e": {"Ti100": 2.33, "O121": -1.04}, "gap_eV": {"r²SCAN+rVV10": 2.38, "HSE06-D3(BJ)": 3.51}, "band_edges_from_the_vacuum_eV": {"r²SCAN+rVV10": {"highest_filled": -7.6, "lowest_empty": -5.22}, "HSE06-D3(BJ)": {"highest_filled": -8.33, "lowest_empty": -4.82}}, "dipole_e_Å": -0.52}, {"state": "the arriving gas", "is": "a molecule of TiCl₄", "lengths_Å": {"Ti127–Cl128": 2.17}, "bonded_neighbours_Å": {"Ti127": "Cl131 2.17, Cl128 2.17, Cl129 2.17, Cl130 2.17", "Cl128": "Ti127 2.17"}, "bader_charges_e": {"Ti127": 2.03, "Cl128": -0.51}, "homo_lumo_gap_eV": {"r²SCAN+rVV10": 4.07, "HSE06-D3(BJ)": 5.11}}, {"state": "the adsorbed complex", "is": "a minimum off the path, the lowest that was found with the gas whole, which may lie at another site", "energy_eV": -0.77, "lengths_Å": {"Ti127–Cl128": 2.16, "Cl129–Ti98": 2.95, "Cl131–Ti99": 2.95}, "bonded_neighbours_Å": {"Ti98": "O86 1.81, O110 1.94, O119 1.94, O109 1.94, O118 1.95, Cl129 2.95", "Ti99": "O87 1.81, O110 1.94, O119 1.94, O111 1.94, O120 1.95, Cl131 2.95", "Ti127": "Cl130 2.15, Cl128 2.16, Cl131 2.19, Cl129 2.19", "Cl128": "Ti127 2.16", "Cl129": "Ti127 2.19, Ti98 2.95", "Cl131": "Ti127 2.19, Ti99 2.95"}, "bader_charges_e": {"Ti98": 2.33, "Ti99": 2.33, "Ti127": 2.03, "Cl128": -0.48, "Cl129": -0.53, "Cl131": -0.53, "sum over the atoms from the gas": 0.04}, "gap_eV": {"r²SCAN+rVV10": 2.17, "HSE06-D3(BJ)": 3.33}, "dipole_e_Å": -0.16, "other_bonds_since_the_reactants": "Ti98–Cl129 and Ti99–Cl131 formed"}, {"state": "the path's start", "is": "no minimum, but the point from which DFT's free relaxation began, as the potential's search placed it", "energy_eV": -0.31, "lengths_Å": {"Ti127–O121": 3.95, "Cl128–Ti100": 4.32, "Ti127–Cl128": 2.19}}, {"state": "the path's end", "is": "a minimum", "energy_eV": -1.85, "lengths_Å": {"Ti127–O121": 1.77, "Cl128–Ti100": 2.23, "Ti127–Cl128": 3.95}, "bonded_neighbours_Å": {"Ti100": "O112 1.95, O111 1.95, O115 1.96, O120 1.96, O88 2.29, Cl128 2.23", "O121": "Ti127 1.77, Ti103 2.11, Ti108 2.11", "Ti127": "O121 1.77, Cl130 2.17, Cl131 2.17, Cl129 2.27", "Cl128": "Ti100 2.23"}, "bader_charges_e": {"Ti100": 2.31, "O121": -1.17, "Ti127": 2.1, "Cl128": -0.53, "sum over the atoms from the gas": -0.03}, "gap_eV": {"r²SCAN+rVV10": 2.4, "HSE06-D3(BJ)": 3.56}, "dipole_e_Å": -0.7, "other_bonds_since_the_reactants": "Ti97–Cl129 formed, and O88–Ti100 parted"}]}, "structures": {"about": "Positions in Å of the reacting groups and the atoms that hold them, with the vacuum along +z. The slab is periodic in its plane, so two bonded atoms may be printed a cell apart. The minima and saddles are r²SCAN+rVV10's.", "the path's start": "O88 7.16 5.22 12.85; Ti97 11.00 -0.02 14.64; Ti100 7.17 5.21 14.65; Ti103 10.28 3.46 15.02; Ti108 7.89 1.72 15.02; O111 5.26 5.32 14.98; O112 7.64 7.06 14.98; O115 9.08 5.09 14.96; O120 6.70 3.35 14.96; O121 9.09 2.59 16.09; Ti127 8.82 2.94 20.01; Cl128 7.74 4.45 18.86; Cl129 10.94 3.05 19.57; Cl130 8.05 0.97 19.54; Cl131 8.54 3.32 22.13", "the path's end": "O88 7.16 5.22 12.84; Ti97 10.97 0.01 14.70; Ti100 7.16 5.22 15.13; Ti103 10.36 3.57 14.82; Ti108 7.76 1.67 14.82; O111 5.22 5.33 14.93; O112 7.64 7.10 14.93; O115 9.10 5.09 14.90; O120 6.70 3.33 14.90; O121 9.11 2.55 16.18; Ti127 9.51 2.00 17.81; Cl128 7.20 5.17 17.35; Cl129 10.84 0.20 17.50; Cl130 7.76 1.40 18.95; Cl131 10.60 3.49 18.96"}, "run_times": ["search for the step's paths with the learned potential PET-MAD and D3(BJ) (131 atoms): 1,349 s on 16 vCPUs (Intel Xeon).", "first guesses at the step's saddles with the learned potential PET-MAD and D3(BJ) (131 atoms): 319 s on 16 vCPUs (Intel Xeon).", "searches for saddles and their ends with a learned potential, and not DFT, 2 runs (131 atoms): 8 to 88 s each on one shared H100.", "relaxations with a learned potential, and not DFT, 2 runs (131 atoms): 31 to 57 s each on one shared H100.", "checks of the proposed structures with the learned potential PET-MAD and D3(BJ), 2 runs (131 atoms): 19 to 119 s each on 8 vCPUs (AMD EPYC, Intel Xeon).", "r²SCAN+rVV10 relaxation in our DFT code, with the learned potential PET-MAD choosing the steps, 6 runs (126 to 131 atoms): 69 to 669 s each on 16 vCPUs (AMD EPYC, Intel Xeon).", "r²SCAN+rVV10 single point in our DFT code, with a search for lower electronic states, 8 runs (126 to 131 atoms): 225 to 727 s each on 16 vCPUs (AMD EPYC, AMD EPYC 9755, Intel Xeon).", "r²SCAN+rVV10 relaxation of a molecule in our DFT code, with the learned potential PET-MAD choosing the steps (5 atoms): 19 s on 8 vCPUs (AMD EPYC).", "r²SCAN+rVV10 single point of a molecule in our DFT code, with a search for lower electronic states (5 atoms): 27 s on 8 vCPUs (AMD EPYC).", "r²SCAN+rVV10 search for saddles and their ends in our DFT code, with the learned potential PET-MAD choosing the steps (131 atoms): 1,450 s on 16 vCPUs (Intel Xeon).", "search for the lowest product with the learned potential PET-MAD and D3(BJ) (131 atoms): 400 s on 16 vCPUs (AMD EPYC).", "rev-vdW-DF2 single point in our DFT code, with a search for lower electronic states, 2 runs (126 to 131 atoms): 121 to 135 s each on 16 vCPUs (AMD EPYC).", "RPBE single point in our DFT code, with a search for lower electronic states, 2 runs (126 to 131 atoms): 93 to 221 s each on 16 vCPUs (AMD EPYC, Intel Xeon).", "HSE06-D3(BJ) single point in our DFT code, with a search for lower electronic states (131 atoms): 2,266 s on 16 vCPUs (Intel Xeon).", "a run of our DFT code that needed more memory, 2 runs (131 atoms): 1,634 to 1,754 s each on 16 vCPUs (AMD EPYC, Intel Xeon).", "ωB97M-V single point in our DFT code, with a search for lower electronic states (131 atoms): 93 s on one H100.", "rev-vdW-DF2 single point of a molecule in our DFT code, with a search for lower electronic states (5 atoms): 17 s on 8 vCPUs (AMD EPYC).", "RPBE single point of a molecule in our DFT code, with a search for lower electronic states (5 atoms): 7 s on 8 vCPUs (AMD EPYC).", "HSE06-D3(BJ) single point of a molecule in our DFT code, with a search for lower electronic states (5 atoms): 30 s on 8 vCPUs (AMD EPYC).", "ωB97M-V single point of a molecule in our DFT code, with a search for lower electronic states (5 atoms): 73 s on 8 vCPUs (AMD EPYC).", "HSE06-D3(BJ) single point in our DFT code, with a search for lower electronic states (126 atoms): 31 s on one H200.", "ωB97M-V single point in our DFT code, with a search for lower electronic states (126 atoms): 73 s on one H200.", "rev-vdW-DF2 single points on 2 structures in our DFT code, with a search for lower electronic states (131 atoms): 247 s on 16 vCPUs (AMD EPYC).", "RPBE single points on 2 structures in our DFT code, with a search for lower electronic states (131 atoms): 356 s on 16 vCPUs (Intel Xeon).", "HSE06-D3(BJ) single points on 2 structures in our DFT code, with a search for lower electronic states (131 atoms): 5,591 s on 16 vCPUs (Intel Xeon).", "ωB97M-V single points on 2 structures in our DFT code, with a search for lower electronic states (131 atoms): 182 s on one H100.", "r²SCAN+rVV10 force constants by finite differences in our DFT code, 3 runs (126 to 131 atoms): 766 to 4,173 s each on 16 vCPUs (AMD EPYC, Intel Xeon).", "r²SCAN+rVV10 force constants by finite differences in our DFT code (5 atoms): 121 s on 8 vCPUs (AMD EPYC)."]}